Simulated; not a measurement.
{"formula": "Al2(CN2)3", "space_group": "R-3c", "property": "point defect", "of": {"defect": "Er on Al's site"}, "method": {"name": "r²SCAN supercell at one k-point, searched from several starting structures in PBEsol, corrected for its size, and set against HSE06's band edges, with the 4f electrons of Er held in the core, as many as Er³⁺ has", "program": "VASP 6.6.1, with our DFT code for the band edges and the permittivity, and pydefect 0.10.1 for the correction", "known_error": "This sort of defect wasn't checked systematically, but donors' levels deeper than 0.1 eV were 0.4 eV from measured ones on average, and anion vacancies' 0.6 eV; any level at which the 4f shell of Er gains or loses an electron is missing, and so is any charge that needs one; formation energies were 0.5 eV off for Schottky and Frenkel pairs, nearly all in halides, and a like calculation of neutral oxygen vacancies was 0.8 eV off."}, "notes": ["Charges from +2 to −2 were calculated, in a supercell of 88 atoms whose images lie 10.9 Å apart. There, at one mean-value k-point, away from Γ, VASP relaxed 15 defect structures with PBEsol, and then, with r²SCAN, the best at each charge that the defect held. A relaxation stops, often at its first step in the second functional, once it is predicted to gain under 4 meV more in the first or 8 meV in the second, and that gain is counted. One that runs out of steps may have up to 50 meV left. The size correction (after Kumagai and Oba) uses a static permittivity of 5.9 to 14.1 by axis.", "The 4f electrons of Er are held in the core, so any band edge, level or trapping that they would bring is left out.", "An electron that might trap itself beside it wasn't sought. Only the nearest neighbours are listed, so longer bonds may be left out. HSE06 often makes so wide a gap too narrow, by a few tenths of an eV or, in the widest, by over 2 eV, so levels may lie further from one edge or both than is given, and one just inside the true gap may be missed. The edges' error also passes into the formation energies of charged states, and of those with a shallow or localised carrier.", "The remaining notes are on the crystal's structure and ground state.", "The gap in r²SCAN is typically 20 to 30% too narrow, by our tests."], "caution": "Some of these results are doubtful; see the notes after them.", "structure": {"cell": {"a": 5.429, "c": 27.472}, "sites": [["Al", "12c", 0, 0, 0.1652], ["C", "18e", 0.3137, 0, 0.25], ["N", "36f", 0.001, 0.3874, 0.54]], "relaxed_in": "r²SCAN", "starting_structure": "a calculated one from the Alexandria database"}, "values": {"host_band_gap_eV": 4.17, "stable_charges": [0], "transition_levels": [], "formation_energy_with_fermi_level_at_valence_band_top_eV": {"0": 0.56}, "formation_energy_with_fermi_level_in_mid_gap_eV": 0.56, "growth_for_these_energies": {"chemical_potentials_from_elements_at_0_K_eV": {"Er": -5.25, "Al": -3.26}, "in_equilibrium_with": ["the phases into which the crystal would decompose, in its place", "elemental C", "solid AlN from the Materials Project", "solid Er₂(CN₂)₃ (structure by analogy)"]}}, "ground_state": {"method": "r²SCAN", "program": "our DFT code", "energy_above_hull_meV_per_atom": 70, "magnetic_order": "none"}, "notes_on_the_results": {"notes": ["Aligned by the mean electrostatic potential, HSE06's valence-band top lies 0.54 eV below r²SCAN's, and its conduction-band bottom 0.23 eV above r²SCAN's, whose gap is 3.41 eV with the supercell's settings. Unless it is said below, a deep level stays put while those edges move, so its depth changes by that edge's shift.", "At a charge of 0, it has 6 N at 2.25 to 2.28 Å, where Al had 6 N at 1.98 to 2.04 Å. At a charge of +1 the defect has the localised hole. 27% of its orbital is on one N, with 38% in all on three more N nearby. The first N's bond to C, of 1.22 Å, hardly changes, and its 2 bonds to Al, of 1.95 to 2.03 Å, lengthen by between 0.05 and 0.08 Å.", "By these energies the crystal can't form from N₂ at 1000 K and 1 bar (−1.03 eV for N), so, of the growths that its competing phases allow, the one that needs the least of that gas is taken, whether or not it is the best. These energies put the crystal 64 meV per atom above its competing phases of other formulas, so it is taken as level with them, which narrows the chemical potentials' range or fixes them.", "The following capture's numbers are only for information, and aren't settled, since the energy of one of its two charges isn't. At a charge of +1 the defect can capture an electron from the conduction-band bottom, which frees 3.81 eV. The atoms then move, by 1.0 amu^½ Å in mass-weighted distance, and give 0.56 eV to phonons, so the emission peaks at 3.25 eV. Of that relaxation, 0.31 eV is the correction for the cell's size, mostly for the ions' polarisation beyond it. The motion and its forces are only those within the cell. By the forces that set off that motion, the phonons' mean energy is 79 meV, and so the Huang–Rhys factor is 7.1. That makes the band 0.49 eV wide at half its height in the cold, and 0.52 eV at 300 K. The two states' parabolas cross 4.7 eV up, which is the classical barrier to capture without light. Any error in HSE06's gap passes into these energies.", "A hole traps itself beside it by 0.36 eV, and in the perfect crystal by perhaps 0.24 eV, so the defect hardly binds it, and the energy and levels at a charge of +1 aren't counted.", "These numbers aren't settled, and are only for information. With the Fermi level at the valence-band top, the formation energy came out at 0.20 eV at a charge of +1. A localised carrier's energy is from an orbital of the distorted cell without it, and moves with its band edge from r²SCAN to HSE06. Counted from the valence-band top, the runs put the level (+1/0) at 0.36 eV.", "No growth is in equilibrium with so unstable a crystal. Its own atoms' chemical potentials are on average 0.06 eV higher than those that are used, and one element's may be many times that, which would shift the formation energies, but not the levels."]}, "run_times": {"this_property": ["Our DFT code, r²SCAN single point (22 atoms, 49 k-points): 4 s on 4 vCPUs (AMD EPYC 9R45).", "Our DFT code, HSE06 single point with band energies (22 atoms, 25 k-points, bands at 2 k-points): 28 s on 16 vCPUs (AMD EPYC).", "Our DFT code, r²SCAN single point with band energies (22 atoms, 108 k-points, bands at 4 k-points): 8 s on 4 vCPUs (AMD EPYC).", "Our DFT code, r²SCAN DFPT Γ-point phonons, permittivity and Born charges with their ground state (22 atoms, 49 k-points, further k-points of its own for the field's response): 25 s on 16 vCPUs (AMD EPYC).", "pydefect, finite-size charge corrections, 16 runs: 2 to 4 s each on 4 vCPUs (AMD EPYC), summing to 40 s.", "Its runs, timed or not, include those on the perfect crystal, and any on an element, but not those behind its hull of competing phases."]}}